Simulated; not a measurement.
{"formula": "Rb3YSc2Se6", "space_group": "C2/m", "property": "spin–orbit splittings at the band edges", "method": {"name": "r²SCAN with spin–orbit coupling", "program": "dft", "known_error": "In our tests on 11 semiconductors with no atom heavier than tellurium, r²SCAN's split-off energies were typically 5% under the measured ones (in Carrier and Wei, arXiv:cond-mat/0403409), while its gaps are usually too narrow, and its spin splittings have had only one test against measurement (Sakano et al., arXiv:1205.3005)."}, "notes": ["The bands, and so the gap, were made self-consistent with spin–orbit coupling, with no atom moved.", "The crystal has an inversion, which with time reversal keeps every level twofold, so no band's spins are split.", "Coordinates of k are in the reciprocal axes of the conventional cell.", "The remaining notes are on the crystal's structure and ground state.", "The gap in r²SCAN+rVV10 is typically 20 to 30% too narrow, by our tests."], "caution": "Some of these results are doubtful; see the notes after them.", "structure": {"cell": {"a": 7.042, "b": 12.2, "c": 8.206, "beta": 106.64}, "sites": [["Rb", "2a", 0, 0, 0], ["Rb", "4g", 0, 0.3366, 0], ["Y", "2d", 0, 0.5, 0.5], ["Sc", "4h", 0, 0.167, 0.5], ["Se", "4i", 0.218, 0, 0.6901], ["Se", "8j", 0.2366, 0.3273, 0.6915]], "relaxed_in": "r²SCAN+rVV10", "starting_structure": "a calculated one from the Alexandria database"}, "values": {"r²SCAN_gap_without_the_coupling_eV": 1.91, "r²SCAN_gap_with_the_coupling_eV": 1.77, "valence_top_at": "Γ", "conduction_bottom_at": "zone-boundary point k = (0, 1, 0)", "valence_spin_splitting_meV": 0, "valence_spin_splitting_coefficient_α_eV_Å": 0, "conduction_spin_splitting_meV": 0, "conduction_spin_splitting_coefficient_α_eV_Å": 0}, "ground_state": {"method": "r²SCAN+rVV10", "program": "dft", "energy_above_hull_meV_per_atom": 6, "magnetic_order": "none"}, "notes_on_the_results": {"notes": ["Without the coupling, the valence edge at Γ has three levels within 386 meV. With it, the second pair of levels there lies 178 meV lower than the first, and the third 627 meV lower. The closest fit to one threefold level has a split-off energy of 407 meV. That doesn't count as a value, since levels so far apart may be unrelated, and fit by chance.", "Without the coupling, the conduction edge isn't a threefold level that lies clear of the other bands, so it gets no split-off energy."]}, "run_times": {"this_property": ["r²SCAN single point, 2 runs (12 atoms): 15 s (30 k-points) and 30 s (108 k-points) on 4 vCPUs (Intel Xeon).", "r²SCAN single point with band energies, 3 runs (12 atoms, 30 k-points): from 13 s (bands at 52 k-points) to 23 s (bands at 68 k-points) on 16 vCPUs (Intel Xeon), summing to 52 s.", "r²SCAN+SOC single point with band energies (12 atoms, 30 k-points, with a search for the band edges over many further k-points): 31 s on 16 vCPUs (Intel Xeon).", "Together these used 25 vCPU-minutes."]}}